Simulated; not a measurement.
{"formula": "Sc3InS6", "space_group": "R3", "property": "point defect", "of": {"defect": "Sn on In's site"}, "method": {"name": "r²SCAN supercell at one k-point, searched from several starting structures in PBEsol, corrected for its size, and set against HSE06's band edges", "program": "VASP 6.6.1, with our DFT code for the band edges and the permittivity, and pydefect 0.10.1 for the correction"}, "notes": ["Charges from +1 to −1 were calculated, in a supercell of 50 atoms whose images lie 9.5 Å apart. There, at one mean-value k-point, away from Γ, VASP relaxed eleven defect structures with PBEsol, and then, with r²SCAN, the best at each charge that the defect held. A relaxation stops, often at its first step in the second functional, once it is predicted to gain under 4 meV more in the first or 8 meV in the second, and that gain is counted. One that runs out of steps may have up to 50 meV left. The size correction (after Kumagai and Oba) uses a static permittivity of 20 to 23 by axis.", "The remaining notes are on the crystal's structure and ground state.", "The gap in r²SCAN is typically 20 to 30% too narrow, by our tests."], "caution": "Some of these results are doubtful; see the notes after them.", "values": {"host_band_gap_eV": 2.4, "stable_charges": [1, 0, -1], "transition_levels": [{"charges": "+1/0", "above_valence_band_eV": 1.59, "below_conduction_band_eV": 0.81}, {"charges": "0/-1", "above_valence_band_eV": 1.63, "below_conduction_band_eV": 0.77}], "formation_energy_with_fermi_level_at_valence_band_top_eV": {"+1": -1.13, "0": 0.46, "-1": 2.08}, "formation_energy_with_fermi_level_in_mid_gap_eV": 0.07, "growth_for_these_energies": {"favours_the_defect": "most", "chemical_potentials_from_elements_at_0_K_eV": {"Sn": -0.47, "In": -1.16}, "in_equilibrium_with": ["the phases into which the crystal would decompose, in its place", "solid In₂S₃ from the Materials Project", "solid Sn₂S₃ from the Materials Project"]}, "unpaired_electrons": {"+1": 0, "0": 1, "-1": 0}, "capture_of_a_carrier": {"charge_before": 0, "captures": "hole", "zero_phonon_line_eV": 1.59, "relaxation_energy_eV": 0.36, "mean_phonon_energy_meV": 36, "huang_rhys_factor": 10.1, "classical_barrier_to_nonradiative_capture_eV": 1.06, "emission_peak_if_radiative_eV": 1.23, "emission_width_at_300_K_eV": 0.34}}, "structure": {"cell": {"a": 6.495, "c": 17.626}, "sites": [["Sc", "3a", 0, 0, 0], ["Sc", "3a", 0, 0, 0.1958], ["Sc", "3a", 0, 0, 0.5049], ["In", "3a", 0, 0, 0.7017], ["S", "9b", 0.0015, 0.69, 0.5972], ["S", "9b", 0.0107, 0.3102, 0.0975]], "relaxed_in": "r²SCAN", "starting_structure": "a calculated one from the Alexandria database"}, "ground_state": {"method": "r²SCAN", "program": "our DFT code", "energy_above_hull_meV_per_atom": 45, "magnetic_order": "none"}, "notes_on_the_results": {"notes": ["Aligned by the mean electrostatic potential, HSE06's valence-band top lies 0.33 eV below r²SCAN's, and its conduction-band bottom 0.28 eV above r²SCAN's, whose gap is 1.80 eV with the supercell's settings. Unless it is said below, a deep level stays put while those edges move, so its depth changes by that edge's shift.", "At a charge of +1, it has 6 S at 2.53 to 2.66 Å, where In had 6 S at 2.56 to 2.73 Å. At a charge of 0, with one unpaired electron, it has 6 S at 2.60 to 2.73 Å, where In had 6 S at 2.56 to 2.73 Å. At a charge of −1, it has 6 S at 2.68 to 2.84 Å, where In had 6 S at 2.56 to 2.73 Å.", "These energies put the crystal 45 meV per atom above its competing phases of other formulas, so it is taken as level with them, which narrows the chemical potentials' range or fixes them.", "At a charge of 0 the defect can capture a hole from the valence-band top, which frees 1.59 eV. The atoms then move, by 1.4 amu^½ Å in mass-weighted distance, and give 0.36 eV to phonons, so the emission peaks at 1.23 eV. Of that relaxation, 0.14 eV is the correction for the cell's size, mostly for the ions' polarisation beyond it. The motion and its forces are only those within the cell. By the forces that set off that motion, the phonons' mean energy is 36 meV, and so the Huang–Rhys factor is 10. That makes the band 0.27 eV wide at half its height in the cold, and 0.34 eV at 300 K. The two states' parabolas cross 1.1 eV up, which is the classical barrier to capture without light. Any error in HSE06's gap passes into these energies. Stiff modes rule the phonons' mean energy, so the Huang–Rhys factor is a lower bound. In our tests in GaN, this method's emission peaks were 0.15 to 0.9 eV too low.", "With the Fermi level less than 1.13 eV above the valence-band top, or less than 0.32 eV below the conduction-band bottom, its energy is below zero, so it would form until it had pushed the Fermi level back.", "The charge 0 is stable by only 0.02 eV, which is within this method's error, so it may not be stable at all. Only the nearest neighbours are listed, so longer bonds may be left out. HSE06 often makes so wide a gap too narrow, by a few tenths of an eV or, in the widest, by over 2 eV, so levels may lie further from one edge or both than is given, and one just inside the true gap may be missed. The edges' error also passes into the formation energies of charged states, and of those with a shallow or localised carrier."], "on_the_method": {"known_error": "Twenty donors' levels were 0.15 eV from measured ones on average, but the seven deeper than 0.1 eV were 0.4 off and the worst 1.4; formation energies were 0.5 eV off for Schottky and Frenkel pairs, nearly all in halides, and a like calculation of neutral oxygen vacancies was 0.8 eV off."}}, "run_times": {"this_property": ["Our DFT code, r²SCAN single point (10 atoms, 50 k-points): 7 s on 4 vCPUs (Intel Xeon 6975P-C).", "Our DFT code, HSE06 single point with band energies (10 atoms, 50 k-points, bands at 2 k-points): 57 s on 16 vCPUs (AMD EPYC).", "Our DFT code, r²SCAN single point with band energies (10 atoms, 98 k-points, bands at 4 k-points): 12 s on 4 vCPUs (Intel Xeon Platinum 8259CL).", "Our DFT code, r²SCAN DFPT Γ-point phonons, permittivity and Born charges with their ground state (10 atoms, 81 k-points, further k-points of its own for the field's response): 5 s on one H100 GPU.", "pydefect, finite-size charge corrections, 12 runs: 2 to 3 s each on 4 vCPUs (AMD EPYC), summing to 25 s.", "Its runs, timed or not, include those on the perfect crystal, and any on an element, but not those behind its hull of competing phases."]}}